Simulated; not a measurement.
{"formula": "Na2BaGeTe4", "space_group": "I-42m", "property": "effective masses", "method": {"name": "r²SCAN+rVV10 without spin–orbit coupling or phonons, as the bare bands' conductivity masses, averaged over each edge's carriers at 300 K", "program": "The DFT code and BoltzTraP2 26.3.1"}, "notes": ["A carrier's mass is the harmonic mean over directions.", "The distance to the next band is the least at one k-point, among the states within 0.1 eV of the edge.", "Spin–orbit coupling on its heavy atoms can change the masses markedly.", "Coordinates of k are in the reciprocal axes of the conventional cell."], "caution": "Some of these results are doubtful; see the notes after them.", "values": {"electron_mass_mₑ": 0.33, "electron_masses_by_direction_mₑ": {"in the ab plane": 0.35, "along c": 0.28}, "electron_density_of_states_mass_mₑ": 0.32, "effective_density_of_conduction_states_at_300_K_per_cm3": 4.5e+18, "conduction_bottom_at": "zone-boundary point k = (0, 0, 1)", "distance_to_the_next_conduction_band_eV": 2.29, "hole_mass_mₑ": 0.63, "hole_masses_by_direction_mₑ": {"in the ab plane": 0.49, "along c": 1.4}, "hole_density_of_states_mass_mₑ": 0.68, "effective_density_of_valence_states_at_300_K_per_cm3": 1.4e+19, "valence_top_at": "zone-boundary point k = (0, 0, 1)", "distance_to_the_next_valence_band_eV": 0.48}, "structure": {"cell": {"a": 7.841, "c": 8.383}, "sites": [["Na", "4c", 0, 0.5, 0], ["Ba", "2a", 0, 0, 0], ["Ge", "2b", 0, 0, 0.5], ["Te", "8i", 0.1958, 0.1958, 0.3272]], "relaxed_in": "r²SCAN+rVV10", "starting_structure": "a calculated one, made by putting other elements into a structure from the Materials Project or the Crystallography Open Database and relaxing it with the learned potential PET-OMat"}, "ground_state": {"method": "r²SCAN+rVV10", "program": "dft", "energy_above_hull_meV_per_atom": 10, "magnetic_order": "none"}, "notes_on_the_results": {"notes": ["The gap of these bands, 0.32 eV, is well under HSE06's with spin–orbit coupling, 0.75, so a light band's mass is probably too light.", "The remaining notes are on the crystal's structure and ground state.", "In r²SCAN+rVV10, a gap as narrow as this crystal's is often half the real one, or less."], "on_the_method": {"known_error": "These bands' gap is far from HSE06's, which our tests don't cover, and a light band's mass can then be off by a factor of two or more."}}, "run_times": {"this_property": ["r²SCAN+rVV10 single point with band energies, 3 runs (8 atoms, 5×5×5 k-mesh): from 22 s (bands at 43 k-points) to 43 s (bands at 59 k-points) on 4 vCPUs, summing to 89 s.", "r²SCAN+rVV10 single point with band energies, 3 runs (8 atoms, 5×5×5 k-mesh): from 6 s (bands at 61 k-points) to 31 s (bands at 320 k-points) on 16 vCPUs, summing to 56 s.", "BoltzTraP2, band interpolation and Boltzmann transport (8 atoms, 2 bands, 166 irreducible k-points): 7 s on 4 vCPUs (AMD EPYC).", "Together these used 21 vCPU-minutes."]}}